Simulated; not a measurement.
{"formula": "CuScZrS4", "space_group": "Imma", "property": "lattice thermal conductivity", "of": {"temperature_K": 600}, "method": {"name": "the phonons' Boltzmann equation with three-phonon, four-phonon and isotope scattering but none by electrons, and wave-like tunnelling between branches, on forces from r²SCAN", "program": "The DFT code, phono3py 4.13 and FourPhonon 1.3, with our own scripts for the force constants", "known_error": "In our test of r²SCAN near 300 K on 7 crystals with such strongly damped phonons, it was typically a factor of 1.4 from the measured value, and mostly too low. None of those was a metal or a magnet, or held hydrogen."}, "notes": ["The crystal is taken as perfectly ordered, and any mixing of its elements on one kind of site, as in a solid solution, would usually lower the conductivity, and greatly if their masses differ widely.", "The conductivity is a mean over directions, for the perfect lattice as it is at 0 K, whether or not that survives to this temperature.", "The force constants were fitted to the forces in 100 randomly displaced supercells, without the long-range forces of Born charges, which need a gap.", "In r²SCAN the crystal has no gap, or one of under 0.1 eV. Heat that electrons carry, which is most of a good metal's, is left out, and so is their scattering of phonons. In our test, InAs, InSb and black phosphorus, whose calculated gaps are under 0.1 eV, came within 13% of their measured conductivities. Cu, TiC and θ-TaN came within 15% of the lattice's part in published calculations that have that scattering, but W was 4 times as high. Al was about 2 to 3.5 times as high as published even without it. TiN, HfN, TaC and NbC, which were checked for their high values, were 4 to 9 times as high as published lattice parts.", "The strongest bonds set the cubic forces' share, which says little of a loosely held atom.", "The carriers' medians are weighted by the heat that each mode carries, and that of the free path needn't be the product of the other two. These medians follow whichever modes still carry the heat, so more scattering can raise them.", "Branches are counted from the lowest at each wavevector.", "The phonons' mesh has 630 wavevectors, and a listed mode's share of the heat is that of all its equivalent wavevectors together. The modes nearest Γ also stand for the longer waves that the mesh misses, so their shares, and those of the lowest frequencies, depend on the mesh.", "Tunnelling between branches is in the conductivity, and is left out of the shares of the heat and of the medians.", "An element's sites are numbered in the order in which the structure lists them.", "The heat capacity and the diffusivity too are the vibrations' alone.", "The supercells' electrons are smeared by 0.2 eV, which weakens any anomaly that comes from the Fermi surface.", "Wavevectors q are in the reciprocal axes of the conventional cell.", "The remaining notes are on the crystal's structure and ground state.", "r²SCAN puts Cu's and Ag's filled d levels too high, so such a compound's gap is typically 0.6 to 1.1 eV too narrow, and can close."], "caution": "Some of these results are doubtful; see the notes after them.", "values": {"conductivity_W_per_m_K": 2.5, "conductivity_by_axis_W_per_m_K": {"a": 2.7, "b": 2.5, "c": 2.4}, "isotopically_pure_conductivity_W_per_m_K": 2.5, "conductivity_in_100_nm_grains_W_per_m_K": 1.7, "conductivity_by_axis_within_one_100_nm_grain_W_per_m_K": {"a": 1.8, "b": 1.7, "c": 1.6}, "frequency_below_which_heat_is_carried_in_100_nm_grains_cm-1": {"50%": 53, "90%": 149}, "percent_of_heat_by_the_lowest_three_branches_in_100_nm_grains": 79, "lattice_thermal_diffusivity_mm2_per_s": 1.3, "isochoric_heat_capacity_MJ_per_m3_K": 2.0, "heat_carriers": {"median_free_path_nm": 51, "median_speed_km_per_s": 2.9, "median_lifetime_ps": 13, "percent_of_heat_capacity_that_carries_half_the_heat": 0.32}, "frequency_below_which_heat_is_carried_cm-1": {"50%": 42, "90%": 108}, "percent_of_heat_by_frequency_cm-1": {"0 to 20": 7, "20 to 40": 40, "40 to 60": 28, "60 to 80": 12, "80 to 100": 2, "100 to 120": 1, "120 to 140": 2, "140 to 160": 2, "160 to 180": 1, "over 180": 5}, "percent_of_heat_by_branch": {"1": 29, "2": 37, "3": 20, "4": 1, "5": 1, "6": 0, "7 to 42": 10}, "modes_that_carry_the_most_heat": [{"branch": 2, "at": "q = (0, 1/9, 0)", "equivalent_wavevectors": 2, "frequency_cm-1": 17, "speed_km_per_s": 3.4, "lifetime_ps": 110, "percent_of_heat": 3.7}, {"branch": 2, "at": "q = (1/7, 0, 0)", "equivalent_wavevectors": 2, "frequency_cm-1": 22, "speed_km_per_s": 3.3, "lifetime_ps": 73, "percent_of_heat": 3.4}, {"branch": 3, "at": "q = (1/7, 0, 0)", "equivalent_wavevectors": 2, "frequency_cm-1": 39, "speed_km_per_s": 5.9, "lifetime_ps": 22, "percent_of_heat": 3.3}, {"branch": 2, "at": "q = (0, 0, 1/5)", "equivalent_wavevectors": 2, "frequency_cm-1": 21, "speed_km_per_s": 3.2, "lifetime_ps": 71, "percent_of_heat": 3.0}, {"branch": 2, "at": "q = (1/7, 1/9, 0)", "equivalent_wavevectors": 4, "frequency_cm-1": 27, "speed_km_per_s": 3.1, "lifetime_ps": 41, "percent_of_heat": 2.7}, {"branch": 2, "at": "q = (1/7, 1/9, 1/5)", "equivalent_wavevectors": 8, "frequency_cm-1": 34, "speed_km_per_s": 3.1, "lifetime_ps": 23, "percent_of_heat": 2.7}, {"branch": 3, "at": "q = (0, 1/9, 0)", "equivalent_wavevectors": 2, "frequency_cm-1": 29, "speed_km_per_s": 5.7, "lifetime_ps": 26, "percent_of_heat": 2.5}, {"branch": 1, "at": "q = (0, 0, 1/5)", "equivalent_wavevectors": 2, "frequency_cm-1": 21, "speed_km_per_s": 3.2, "lifetime_ps": 59, "percent_of_heat": 2.5}], "heat_capacity_weighted_anharmonic_linewidth_percent_of_frequency": 5.5, "cubic_forces_at_classical_thermal_displacements_percent_of_harmonic": 28, "four_phonon_percent_of_heat_carrying_phonons_scattering": 14, "tunnelling_percent_of_conductivity": 12}, "structure": {"cell": {"a": 7.38, "b": 7.361, "c": 10.428}, "sites": [["Cu", "4e", 0, 0.25, 0.6207], ["Sc", "4a", 0, 0, 0], ["Zr", "4c", 0.25, 0.25, 0.25], ["S", "8h", 0, 0.0054, 0.2487], ["S", "8i", 0.2435, 0.25, 0.0048]], "relaxed_in": "r²SCAN", "starting_structure": "a calculated one from the Alexandria database"}, "ground_state": {"method": "r²SCAN", "program": "dft", "energy_above_hull_meV_per_atom": 0, "magnetic_order": "none"}, "notes_on_the_results": {"notes": ["The conductivity would be 15% higher without four-phonon scattering, and unchanged in the relaxation-time approximation.", "Our own correction for the longest sound waves, which phono3py's mesh samples poorly, gives 16% of the conductivity.", "The grains' walls are taken to scatter every phonon. The conductivity in grains includes 0.31 W/(m K) of tunnelling, which was calculated again with the walls' scattering added to the modes' widths. The values by axis within one grain include tunnelling.", "Tunnelling isn't calculated again for the mean values without four-phonon scattering and with one isotope of each element, but is held at 0.31 W/(m K).", "By the fitted force constants, the lowest optical mode at Γ is 78 cm⁻¹, with 72% of its kinetic energy on Zr and 19% on S (13% on S1); and the lowest mode of the waves that double the cell, at q = (0, 1/2, 1/2), is 55 cm⁻¹, moving the atoms mostly along a, with 54% of its kinetic energy on Zr, 29% on S (20% on S1) and 12% on Cu. A mode can be low because its atoms are heavy, so these shares needn't show which atom is held most loosely.", "At 600 K its phonons are strongly damped. Heat then also shifts their frequencies, which is left out, and can change the value by a third or more.", "A separate calculation of its harmonic spectrum, by frozen waves, found no imaginary mode at its own wavevectors."]}, "run_times": {"this_property": ["Drawing of randomly displaced supercells: 1 s on 4 vCPUs (Intel Xeon).", "r²SCAN single point, 104 runs: from 9 s (42 atoms, 24 k-points) to 73 s (70 atoms, 36 k-points) on 16 vCPUs (AMD EPYC), summing to 61 min.", "phono3py and FourPhonon, phonon Boltzmann transport with three-phonon scattering and randomly sampled four-phonon processes, after a fit of force constants to given forces (14 atoms, 630 three-phonon q-points): 5.0 min on 16 vCPUs (AMD EPYC).", "Together these used 18 vCPU-hours."]}}